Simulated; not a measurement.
{"formula": "PdTeI6", "space_group": "C2/m", "property": "Bader charges", "method": {"name": "r²SCAN+rVV10, with Bader's analysis of the density", "program": "our DFT code", "known_error": "In our tests on over 100 crystals, our DFT code's and VASP's mean charges of an element differed by 0.01 e in the median, and by about 0.3 e at most, in perchlorates, where our DFT code's match a calculation with all the electrons."}, "notes": ["Sites are numbered by element in the order of the structure's list, and are given only where an element's atoms differ by 0.05 e or more.", "A Bader charge is not an oxidation state: in a salt it's usually smaller, and in an alloy it also counts how the atoms share the space.", "Our own script averages the atoms' charges, and gives any maximum of the density on a bond between two like atoms of a non-metal or metalloid to those atoms.", "The values leave out spin–orbit coupling.", "The remaining notes are on the crystal's structure and ground state.", "With spin–orbit coupling a gap in r²SCAN+rVV10 is usually too narrow, so it needn't be nearer the real one than the gap without."], "caution": "The crystal's structure or ground state is in some doubt; see the notes after the results.", "values": {"mean_charges_e": {"Pd": 0.21, "Te": 0.88, "I": -0.18}, "charges_of_unlike_sites_e": {"I1": -0.33, "I2": -0.11}, "mean_basin_volumes_Å3": {"Pd": 20.2, "Te": 23.3, "I": 45.3}}, "structure": {"cell": {"a": 7.498, "b": 11.747, "c": 7.347, "beta": 102.44}, "sites": [["Pd", "2a", 0, 0, 0], ["Te", "2c", 0, 0, 0.5], ["I", "4i", 0.3623, 0, 0.7504], ["I", "8j", 0.1252, 0.1624, 0.2438]], "relaxed_in": "r²SCAN+rVV10", "starting_structure": "a calculated one from the Alexandria database"}, "ground_state": {"method": "r²SCAN+rVV10", "program": "our DFT code", "energy_above_hull_meV_per_atom": 79, "magnetic_order": "none"}, "notes_on_the_results": {"notes": ["The remaining notes are on the crystal's structure and ground state.", "The crystal's relaxation moved far from the starting structure.", "In our tests on compounds of Rh, Ir, Pd, Pt or Au with oxygen or a halogen, so narrow a gap in r²SCAN+rVV10 was typically 45 to 65% narrower than HSE06's, which may itself be too wide."]}, "run_times": {"this_property": ["Our DFT code, r²SCAN+rVV10 single point with Bader charges (8 atoms, 128 k-points): 28 s on 4 vCPUs (AMD EPYC)."]}}